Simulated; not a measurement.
{"formula": "Zn3WN4", "space_group": "Pmn2_1", "property": "refractive index and optical absorption", "method": {"name": "r²SCAN by independent particles, moved to HSE06's gap, without excitons, local fields, phonons or spin–orbit coupling", "program": "dft", "known_error": "In our tests on 54 crystals with direct gaps over 1.2 eV, it missed the refractive index measured below the gap by 3% on average, while Abbe numbers were about a quarter too high, and absorption near the edge was often only half the measured."}, "notes": ["If p, d or f levels of W form a band edge, spin–orbit coupling mixes them, which can brighten a weak or forbidden transition, though not one that parity forbids.", "The onsets share the error of HSE06's gap. In our tests on 150 semiconductors to which it gave 1 to 4 eV, HSE06 missed the measured gap by 0.3 eV on average, and was up to about 1 eV too narrow in ionic ones.", "The remaining notes are on the crystal's structure and ground state.", "The gap in r²SCAN is typically 20 to 30% too narrow, by our tests."], "values": {"refractive_index_at_long_wavelengths": 2.47, "electronic_permittivity": 6.11, "refractive_index_at_589_nm": 2.58, "refractive_index_at_589_nm_by_polarisation": {"along a": 2.55, "along b": 2.56, "along c": 2.62}, "birefringence_at_long_wavelengths": 0.058, "birefringence_at_589_nm": 0.071, "abbe_number": 19, "onset_of_direct_absorption_at_1_per_μm_eV": 4.3, "onset_above_band_gap_eV": 0.45, "onset_of_direct_absorption_at_10_per_μm_eV": 4.36, "direct_absorption_at_589_nm_per_μm": 0, "efficiency_of_an_ideal_solar_cell_0.5_μm_thick_by_direct_absorption_percent": 0.0}, "structure": {"cell": {"a": 6.514, "b": 5.635, "c": 5.308}, "sites": [["Zn", "2a", 0, 0.1676, 0], ["Zn", "4b", 0.2486, 0.3324, 0.4992], ["W", "2a", 0, 0.83, 0.4999], ["N", "2a", 0, 0.1433, 0.6162], ["N", "2a", 0, 0.8292, 0.1496], ["N", "4b", 0.2366, 0.6735, 0.6158]], "relaxed_in": "r²SCAN", "starting_structure": "a calculated one from the Materials Project"}, "ground_state": {"method": "r²SCAN", "program": "dft", "energy_above_hull_meV_per_atom": 0, "magnetic_order": "none"}, "notes_on_the_results": {"notes": ["Every transition is moved up by 0.89 eV, which makes the least direct gap 4.07 eV, as in HSE06. The band gap in HSE06 is 3.85 eV, and without phonons nothing is absorbed between the two.", "The transition across r²SCAN's least direct gap, at Γ, is forbidden or nearly so: its Kane energy 2|p|²/m is under 0.01 eV. The first transition at that point whose mean Kane energy is 1 eV or more lies 1.01 eV higher.", "The polarisations' onsets lie close together: their spread, from where one reaches 1 per μm to where all do, is 0.02 eV.", "Up to 11 eV, the mean ε₂, smoothed, has peaks of 9.4 at 5.0 eV and 8.5 at 6.9 eV."]}, "run_times": {"this_property": ["HSE06 single point with band energies (16 atoms, 54 k-points, bands at 6 k-points): 94 s on 16 vCPUs (AMD EPYC).", "r²SCAN single point with independent-particle optics, 2 runs (16 atoms, 96 k-points): 50 s (1 k-point for the optics, 35 empty bands) and 9.8 min (55 empty bands) on 4 vCPUs (Intel Xeon).", "Together these used 67 vCPU-minutes."]}}